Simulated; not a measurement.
{"formula": "Nb2Ni3Si", "space_group": "R-3m", "property": "magnetic ground state among collinear orders", "method": {"name": "r²SCAN", "program": "dft", "known_error": "On metals of V to Ni other than oxides and halides in our tests, it told rightly whether a magnet has a net moment or is an antiferromagnet in 82 of 96, made strong magnets' net moments 14% too large on average, and gave moments to 13 of 22 that have no magnetic order. Its competing phases and elements may have used any of our builds. Put on one zero, their energies agreed within 0.13 meV per atom in nine of ten, but about one magnetic run in fifty ended in another state."}, "notes": ["The moments are spins alone, and a site's is that within a sphere whose radius is about 0.4 of its atom's shortest bond.", "The polarisation is averaged over about 0.1 eV.", "Moments that are too large can reverse the polarisation's sign, as they do in iron.", "In our tests r²SCAN made most magnetic metals' net moments too large, a few by over half. A weak moment can be several times too large, and even a large one may not be real."], "caution": "Some of these results are doubtful; see the notes after them.", "values": {"magnetic_order": "ferromagnetic", "kind_of_order_is_decided_in_this_method": true, "net_moment_μB_per_formula_unit": 2.8, "magnetisation_T": 0.42, "site_moments_μB": {"Nb": 0.51, "Ni": 0.54}, "spin_polarisation_at_fermi_level_percent": 7, "list_of_orders": [{"order": "parallel spins", "energy_meV_per_magnetic_atom": 0}, {"order": "spins opposed in all of the Nb–Ni pairs at 2.78 Å and all of the Nb–Nb pairs at 2.96 Å (0.3 μB on Nb and 0.3 μB on Ni)", "energy_meV_per_magnetic_atom": 25}, {"order": "spins opposed in 2/3 of the Nb–Nb pairs at 2.96 Å (0.3 μB on Nb and no moment on Ni)", "energy_meV_per_magnetic_atom": 27}]}, "structure": {"cell": {"a": 4.833, "c": 11.49}, "sites": [["Nb", "6c", 0, 0, 0.3759], ["Ni", "9d", 0.5, 0, 0.5], ["Si", "3a", 0, 0, 0]], "relaxed_in": "r²SCAN", "starting_structure": "a calculated one from the Alexandria database"}, "ground_state": {"method": "r²SCAN", "program": "dft", "energy_above_hull_meV_per_atom": 4}, "notes_on_the_results": {"notes": ["By their coarse meshes of k-points, the list's energies can be several meV off.", "This is the lowest state found from 11 collinear starts. The list's distances and energies, per Nb or Ni atom, are from rougher runs with fewer k-points, on the structure relaxed from parallel spins. With the two compared states relaxed and with the full k-points, the best other state lies 24 meV per Nb or Ni atom higher. The list leaves out the state without moments, which lies at +34."]}}